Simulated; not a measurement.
{"formula": "BaY2ZnO5", "space_group": "Pnma", "property": "relaxed structure and ground state", "method": {"name": "revPBE+D3", "program": "dft", "in_general": "The crystal is relaxed with density functional theory in a plane-wave PAW code, using revPBE+D3, with spin. That is revPBE, a GGA functional, with the D3(BJ) correction for dispersion forces. DFT starts from a learned potential's guess (PET-MAD or PET-OMat) where that lies near the starting structure, and from the starting structure too where the guess goes far. A few collinear magnetic orders are tried wherever a moment survives, and the relaxation keeps the starting symmetry unless such an order lowers it. All this is at 0 K, for perfectly ordered crystals, without zero-point energy, spin–orbit coupling or a Hubbard U."}, "values": {"volume_Å3_per_atom": 13.84, "density_g_per_cm3": 6.14, "formation_energy_eV_per_atom": -2.897, "band_gap_eV": 3.23, "least_direct_gap_eV": 3.23, "magnetic_order": "none"}, "structure": {"cell": {"a": 12.327, "b": 5.712, "c": 7.075}, "sites": [["Ba", "4c", 0.1001, 0.25, 0.0784], ["Y", "4c", 0.2077, 0.25, 0.6204], ["Y", "4c", 0.4256, 0.25, 0.8999], ["Zn", "4c", 0.3492, 0.25, 0.3082], ["O", "4c", 0.4005, 0.25, 0.5748], ["O", "8d", 0.0651, 0.5019, 0.6657], ["O", "8d", 0.2241, 0.4993, 0.3591]], "relaxed_in": "revPBE+D3", "starting_structure": "a measured one from the Crystallography Open Database", "before_relaxation": {"space_group": "Pnma", "cell": {"a": 12.324, "b": 5.706, "c": 7.068}, "sites": [["Ba", "4c", 0.0996, 0.25, 0.0767], ["Y", "4c", 0.2063, 0.25, 0.622], ["Y", "4c", 0.4266, 0.25, 0.8956], ["Zn", "4c", 0.3495, 0.25, 0.3058], ["O", "4c", 0.394, 0.25, 0.575], ["O", "8d", 0.063, 0.513, 0.667], ["O", "8d", 0.243, 0.52, 0.355]]}}, "measured": ["Measured at an unlisted temperature: a = 12.324 Å, b = 5.706 Å and c = 7.068 Å (Michel and Raveau, Journal of Solid State Chemistry, 1983; COD 1001250). The relaxed volume is 0.2% larger. In the measured cell, the relaxed fractional coordinates put every atom within 0.27 Å of its measured place."], "notes_on_the_results": {"notes": ["Relaxed BaY₂ZnO₅: space group Pnma, 36 atoms in the primitive cell, 13.84 Å³ per atom, 6.14 g/cm³", "Neighbours: Ba has 11 O at 2.69 to 3.28 Å and 1 Zn at 3.20 Å. Y1 and Y2 have 7 O at 2.29 to 2.40 Å and 1 Zn at 2.81 to 3.04 Å. Zn has 5 O (1 at 1.99, 2 at 2.04 and 2 at 2.13 Å) and 2 Y at 2.81 and 3.04 Å [ZnO₅ square pyramid]. O1 has 1 Zn at 1.99 Å, 2 Y at 2.32 and 2.40 Å and 3 Ba (1 at 2.69 and 2 at 2.86 Å). O2 and O3 have 1 Zn at 2.04 to 2.13 Å, 3 Y at 2.29 to 2.37 Å and 2 Ba at 2.88 to 3.28 Å. The shortest Y–Y distance is 3.34 Å, Ba–Y 3.50 Å and Ba–Ba 3.93 Å.", "DFT ends in this structure both from the starting structure and from a learned potential's guess.", "Formation energy: −2.897 eV per atom, from bcc Ba (space group Im-3m), hcp Y (space group P6_3/mmc), hcp Zn (space group P6_3/mmc) and O₂ molecules.", "Magnetism: no moments survive from a start with parallel spins.", "Band gap (revPBE+D3): 3.23 eV, direct, at Γ."]}, "run_times": {"this_calculation": ["The learned potential PET-MAD, first guess at the structure, which DFT may not use (36 atoms): 11 s on 4 vCPUs (Intel Xeon).", "revPBE+D3 single point, 3 runs (36 atoms): from 29 s (80 k-points) to 31 s (24 k-points, spin-polarised) on 4 vCPUs (AMD EPYC), summing to 91 s.", "revPBE+D3 relaxation, 2 runs (36 atoms): 18 s (18 k-points, 6 steps) and 19 s (24 k-points, 5 steps) on 16 vCPUs (Intel Xeon).", "revPBE+D3 single point with band energies (36 atoms, 24 k-points, bands at 58 k-points): 15 s on 16 vCPUs (AMD EPYC).", "revPBE+D3 single point with band energies, 3 runs (36 atoms, 24 k-points): from 13 s (bands at 6 k-points) to 19 s (bands at 15 k-points) on 4 vCPUs (AMD EPYC), summing to 49 s.", "s-dftd3, D3 dispersion energies at several volumes (36 atoms): 2 s on 4 vCPUs (AMD EPYC).", "Together these used 24 vCPU-minutes."]}}